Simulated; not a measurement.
{"formula": "CoV2S4", "space_group": "C2/m", "property": "Bader charges", "method": {"name": "r²SCAN, with Bader's analysis of the density", "program": "our DFT code", "known_error": "In our tests on over 100 crystals, our DFT code's and VASP's mean charges of an element differed by 0.01 e in the median, and by about 0.3 e at most, in perchlorates, where our DFT code's match a calculation with all the electrons."}, "notes": ["A Bader charge is not an oxidation state: in a salt it's usually smaller, and in an alloy it also counts how the atoms share the space.", "Our own script averages the atoms' charges, and gives any maximum of the density on a bond between two like atoms of a non-metal or metalloid to those atoms.", "Electrons between the atoms, as in an electride, count as an atom's unless the density has a maximum there.", "The remaining notes are on the crystal's structure and ground state.", "r²SCAN can give a metal moments that are too large, or that the real one lacks, and can choose the wrong order."], "caution": "The crystal's structure or ground state is in some doubt; see the notes after the results.", "structure": {"cell": {"a": 12.455, "b": 3.465, "c": 5.883, "beta": 116.81}, "sites": [["Co", "2a", 0, 0, 0], ["V", "4i", 0.2589, 0, 0.2915], ["S", "4i", 0.117, 0, 0.4502], ["S", "4i", 0.3641, 0, 0.0228]], "relaxed_in": "r²SCAN", "starting_structure": "a calculated one from the Materials Project"}, "values": {"mean_charges_e": {"Co": 0.93, "V": 1.51, "S": -0.99}, "mean_basin_volumes_Å3": {"Co": 10.4, "V": 9.3, "S": 21.1}}, "ground_state": {"method": "r²SCAN", "program": "our DFT code", "energy_above_hull_meV_per_atom": 30, "magnetic_order": "ferrimagnetic"}, "notes_on_the_results": {"notes": ["The remaining notes are on the crystal's structure and ground state.", "The ground state's bands, in r²SCAN, touch or overlap only slightly, and that functional can close a real gap."]}, "run_times": {"this_property": ["Our DFT code, r²SCAN single point with Bader charges (7 atoms, 972 k-points, spin-polarised): 60 s on 16 vCPUs (AMD EPYC)."]}}